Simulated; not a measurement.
{"formula": "Ca3In2P4", "space_group": "Pnnm", "property": "elastic stiffness", "method": {"name": "r²SCAN, from the stresses under strains of about 1% with the atoms relaxed, at 0 K", "program": "dft", "known_error": "In our tests of r²SCAN on semiconductors and insulators without moments, the bulk modulus was typically 6% from the measured one (167 crystals), and the shear modulus 4%, mostly too high (57)."}, "notes": ["The constants are the independent ones, in Voigt's notation, with x along a and y in the plane of a and b.", "The first three moduli are a polycrystal's, as Hill's means of Reuss's and Voigt's bounds, and they give the sound speeds and the Debye temperature. The hydrostatic bulk modulus is a single crystal's, in the limit of zero pressure. The minimum conductivity is Cahill's estimate of what vibrations alone would carry in the same solid fully disordered, at high temperature, and isn't the crystal's.", "An elastically stable crystal can still have unstable vibrations.", "The remaining notes are on the crystal's structure and ground state.", "The gap in r²SCAN is typically 20 to 30% too narrow, by our tests."], "caution": "The crystal's structure or ground state is in some doubt; see the notes after the results.", "structure": {"cell": {"a": 6.523, "b": 15.802, "c": 4.188}, "sites": [["Ca", "2a", 0, 0, 0], ["Ca", "4g", 0.2711, 0.1953, 0], ["In", "4g", 0.1374, 0.4116, 0], ["P", "4g", 0.2363, 0.8283, 0], ["P", "4g", 0.2528, 0.569, 0]], "relaxed_in": "r²SCAN", "starting_structure": "a calculated one from the Alexandria database"}, "values": {"bulk_modulus_GPa": 55.1, "shear_modulus_GPa": 36.6, "young_modulus_GPa": 89.8, "poisson_ratio": 0.23, "elastically_stable": true, "elastic_constants_GPa": {"C11": 71.1, "C12": 28.2, "C13": 36.2, "C22": 113, "C23": 37.9, "C33": 126, "C44": 47.5, "C55": 42.0, "C66": 29.4}, "density_g_per_cm3": 3.64, "hydrostatic_bulk_modulus_GPa": 53.0, "bulk_modulus_bounds_GPa": [53.0, 57.2], "shear_modulus_bounds_GPa": [35.5, 37.7], "universal_anisotropy_index": 0.39, "bulk_over_shear_modulus": 1.51, "young_moduli_along_x_y_z_GPa": [57.8, 96.7, 103], "linear_compressibilities_along_x_y_z_per_TPa": [10.3, 5.13, 3.42], "longitudinal_sound_speed_km_per_s": 5.34, "transverse_sound_speed_km_per_s": 3.17, "mean_sound_speed_km_per_s": 3.51, "debye_temperature_K": 362, "minimum_lattice_thermal_conductivity_W_per_m_K": 0.78}, "ground_state": {"method": "r²SCAN", "program": "dft", "energy_above_hull_meV_per_atom": 0, "magnetic_order": "none"}, "notes_on_the_results": {"notes": ["The remaining notes are on the crystal's structure and ground state.", "Learned potentials relaxed some other structures of this formula and put them higher, and DFT didn't calculate them, so one may still be lower."]}, "run_times": {"this_property": ["r²SCAN relaxation in a fixed cell for the elastic constants, 7 runs (18 atoms, 48 k-points): from 16 s (4 steps) to 28 s (5 steps) on 16 vCPUs (AMD EPYC), summing to 2.4 min."]}}